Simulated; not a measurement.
{"formula": "Li2Sc2NiPdPb2", "space_group": "P-4m2", "property": "effective masses", "method": {"name": "r²SCAN without spin–orbit coupling or phonons, as the bare bands' conductivity masses, averaged over each edge's carriers at 300 K", "program": "The DFT code and BoltzTraP2 26.3.1", "known_error": "We have no test on the edges of a gap that may lie between d levels, whose masses depend strongly on the functional."}, "notes": ["A carrier's mass is the harmonic mean over directions.", "The distance to the next band is the least at one k-point, among the states within 0.1 eV of the edge.", "Coordinates of k are in the reciprocal axes of the conventional cell.", "The remaining notes are on the crystal's structure and ground state.", "Without spin–orbit coupling, the gap in r²SCAN of a compound of Pb, Bi or Po can be far wider than the real one, as it is in PbTe and Bi₂Te₃."], "structure": {"cell": {"a": 4.576, "c": 6.527}, "sites": [["Li", "1a", 0, 0, 0], ["Li", "1c", 0.5, 0.5, 0.5], ["Sc", "2g", 0, 0.5, 0.2436], ["Ni", "1b", 0.5, 0.5, 0], ["Pd", "1d", 0, 0, 0.5], ["Pb", "2g", 0, 0.5, 0.7599]], "relaxed_in": "r²SCAN", "starting_structure": "a calculated one from the Open Quantum Materials Database"}, "values": {"electron_mass_mₑ": 1.1, "electron_masses_by_direction_mₑ": {"in the ab plane": 1.5, "along c": 0.69}, "electron_density_of_states_mass_mₑ": 1.2, "effective_density_of_conduction_states_at_300_K_per_cm3": 3.3e+19, "conduction_bottom_at": "M", "distance_to_the_next_conduction_band_eV": 0.21, "hole_mass_mₑ": 0.36, "hole_masses_by_direction_mₑ": {"in the ab plane": 0.36, "along c": 0.37}, "hole_density_of_states_mass_mₑ": 1.6, "effective_density_of_valence_states_at_300_K_per_cm3": 5.3e+19, "valence_top_at": "near k = (0.19, 0, 0)", "distance_to_the_next_valence_band_eV": 0.0}, "ground_state": {"method": "r²SCAN", "program": "dft", "energy_above_hull_meV_per_atom": 3, "magnetic_order": "none"}, "run_times": {"this_property": ["r²SCAN single point with band energies, 2 runs (8 atoms, 150 k-points): 10 s (bands at 1 k-point) and 15 s (bands at 50 k-points) on 4 vCPUs (Intel Xeon).", "r²SCAN single point with band energies, 5 runs (8 atoms, 150 k-points): from 9 s (bands at 249 k-points) to 17 s (bands at 320 k-points) on 16 vCPUs (Intel Xeon), summing to 58 s.", "BoltzTraP2, band interpolation and Boltzmann transport (8 atoms, 5 bands, 751 irreducible k-points): 33 s on 4 vCPUs (AMD EPYC).", "Together these used 19 vCPU-minutes."]}}